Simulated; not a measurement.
{"material": "amorphous Hf₂Si₂O₅N₂", "defect": "Zn in place of Si", "method": "These results are calculated by density functional theory, in the hybrid HSE06 unless a key names another functional. The film is modelled by 6 periodic cells, with no surface, which were chosen from 12 for a low energy, a wide gap and few dangling bonds. First the learned potential PET-MAD-S 1.6 quenched them from the melt at about 70 K/ps, with springs to keep hot anions from pairing. r²SCAN then aged each by keeping whichever of over 100 local disturbances lowered it, and r²SCAN+rVV10 relaxed it to zero stress. Plain r²SCAN then relaxed its atoms once more. Each site is a random Si atom of a cell. The film only relaxes about the defect, and isn't melted or annealed with it, so an impurity that was there during growth may be bonded otherwise. Our plane-wave PAW DFT code relaxed each charge at fixed volume and spin, first in r²SCAN (500 eV) from distorted starts and from the neighbouring charges' structures, and then in HSE06 (450 eV) from the best of those, at Γ. Spin–orbit coupling and zero-point motion are left out. Charged cells have Kumagai and Oba's correction, and vertical levels that of Gake et al., both in our own code, with the film's dielectric constants from perturbation theory in r²SCAN, at Γ in one to three of its cells.", "known_error": "In our tests, mostly on vacancies, H and main-group guests in oxides and nitrides, a site's thermodynamic level in HSE06 moved by 0.05 eV in VASP at the same structures (root mean square), by 0.2 in a cell four times as large, and by 0.2 with 60% more starts, which moved a mean of six sites by 0.1. Most hardly moved, and a few by 1 eV or more. Those starts moved HSE06's vertical levels by 0.4 eV, and formation energies in both HSE06 and r²SCAN by 0.2, apart from two sites in Si₃N₄. Where we compared them, HSE06's gaps of such cells lay from about 1.5 eV under measured ones (SiO₂ and AlN) to about 1 over (Nb₂O₅), so whether a level near an edge is in a real film's gap isn't settled.", "check_against_measurements": "We found no measured level of an identified defect in an amorphous nitride. In HSE06, eleven vertical levels in amorphous oxides were 0.9 eV from measured absorption, photoemission and detrapping energies (root mean square), which misses our bar of 0.6, though an absorption also has the attraction that these leave out. The error in a change was 1.2 eV, against 2.1 for predicting none. HSE06's thermodynamic levels in two silicate glasses failed against redox potentials in melts: under 80% of pairs were in order, and changes were worse than predicting none. A melt compensates each charge and these cells don't, and the errors follow the defect's charge, by about 1 eV for each unit.", "definitions": "A level is the Fermi level at which two relaxed charges are equal in energy, whatever barrier lies between them. A vertical level keeps the atoms of its first charge, and has no attraction between electron and hole. Each method's edges are its own highest filled and lowest empty levels of the same cell with nothing added. They can be tail states, and they and the film's own traps can lie on the miscoordinated atoms that a fast quench leaves. U is the level at which a charge gains an electron less that at which it loses one. It is given only at sites where every carrier is on or beside the defect, and the spin on the Zn changes in both steps with no bond between anions made or broken, so its mean needn't be the difference of the mean levels. A carrier counts as spread if under about half of it lies in a sphere of 15 atoms' volume. So small a cell can't hold a shallow, hydrogen-like state. A state with no unpaired electron is spin-restricted. Each method has its own state of each charge, which is the lowest that it found, except that one with a spread carrier has to be 0.7 eV lower to count, and one with a carrier trapped elsewhere 0.5 eV. Charges that weren't tried can be lower, as the film itself can trap further carriers. A bond is any contact within 0.45 Å of the covalent radii's sum that no third atom bridges at over 80°. Formation energies have the Fermi level at the method's own valence edge, and exchange atoms with hcp Zn and Si. They leave out what the glass itself gained, where undoing the defect shows a gain. If the Zn held all the change, its formal valence would be the charge plus 4. An atom's spin or share is that in its Voronoi cell.", "charges_tried": ["0", "−1", "−2"], "site": "3 of 6", "place_angstrom": [10.72, 0.36, 7.96], "bonds_of_the_Si_that_was_there_in_r2scan": "O at 1.60, O at 1.61, O at 1.65, N at 1.68 Å", "the_host_cells_atoms_by_number_of_bonds_in_r2scan": {"Hf": {"5": 3, "6": 10, "7": 6, "8": 1}, "N": {"3": 8, "4": 12}, "O": {"2": 19, "3": 29, "4": 2}, "Si": {"4": 20}}, "structure_before_relaxing_made_from_the_r2scan_host": {"lattice_angstrom": [[11.173, -0.176, -0.069], [-0.179, 10.905, -0.076], [-0.07, -0.076, 11.481]], "positions_angstrom": {"Hf1": [9.82, 8.28, 0.69], "Hf2": [6.39, 10.63, 3.7], "Hf3": [3.21, 0.43, 2.74], "Hf4": [1.34, 8.07, 3.59], "Hf5": [1.79, 8.19, 10.33], "Hf6": [5.56, 7.29, 6.98], "Hf7": [5.02, 3.92, 2.46], "Hf8": [0.6, 6.17, 7.95], "Hf9": [10.5, 5.46, 2.31], "Hf10": [8.42, 5.91, 7.16], "Hf11": [3.77, 10.14, 5.66], "Hf12": [1.84, 3.45, 2.27], "Hf13": [9.34, 8.34, 8.86], "Hf14": [0.58, 10.73, 4.97], "Hf15": [7.4, 6.37, 3.82], "Hf16": [4.96, 10.08, 8.61], "Hf17": [9.96, 3.58, 8.81], "Hf18": [3.8, 6.68, 1.12], "Hf19": [6.39, 7.44, 10.22], "Hf20": [0.14, 4.32, 5.33], "N21": [3.0, 10.17, 9.88], "N22": [1.26, 10.11, 2.89], "N23": [10.41, 0.23, 6.31], "N24": [4.33, 10.01, 3.67], "N25": [6.77, 5.69, 5.77], "N26": [5.77, 7.52, 0.62], "N27": [3.21, 7.57, 2.92], "N28": [-0.15, 3.75, 3.24], "N29": [8.05, 8.77, 10.76], "N30": [10.16, 4.67, 6.95], "N31": [0.41, 4.94, 9.56], "N32": [5.6, 9.84, 10.6], "N33": [5.9, 3.23, 7.0], "N34": [0.13, 6.4, 4.53], "N35": [2.65, 0.86, 4.87], "N36": [6.21, 8.26, 3.45], "N37": [6.58, 3.26, 1.05], "N38": [10.32, 7.41, 7.2], "N39": [2.17, 6.42, 11.23], "N40": [5.38, 3.5, 9.83], "O41": [4.33, 7.89, 5.35], "O42": [5.39, 3.59, 4.41], "O43": [4.85, 5.0, 0.46], "O44": [5.8, 5.7, 2.91], "O45": [6.05, 0.85, 8.27], "O46": [3.55, 0.02, 7.58], "O47": [10.53, 1.79, 8.65], "O48": [4.35, 5.33, 6.32], "O49": [3.27, 4.53, 8.61], "O50": [7.12, 5.39, 10.91], "O51": [9.33, 2.32, 4.76], "O52": [8.28, 7.71, 2.04], "O53": [7.72, 0.86, 0.13], "O54": [3.26, 2.95, 6.56], "O55": [5.73, 0.74, 5.55], "O56": [3.17, 4.92, 2.18], "O57": [9.19, 3.77, 10.67], "O58": [1.89, 7.54, 8.53], "O59": [3.61, 2.39, 2.49], "O60": [2.57, 3.73, 10.94], "O61": [8.31, -0.14, 4.65], "O62": [9.6, 10.22, 8.66], "O63": [3.36, 8.66, 0.29], "O64": [2.17, 3.65, 4.31], "O65": [8.97, 2.17, 2.0], "O66": [6.62, 1.28, 2.65], "O67": [8.96, 6.23, 9.4], "O68": [0.69, 4.64, 0.92], "O69": [8.75, 5.17, 3.04], "O70": [10.76, 0.79, 3.36], "O71": [9.62, 6.13, 0.47], "O72": [10.89, 8.16, 10.39], "O73": [1.35, 1.44, 1.63], "O74": [0.79, 2.49, 5.97], "O75": [1.96, 9.22, 5.37], "O76": [1.73, 5.15, 6.59], "O77": [4.94, 7.91, 8.85], "O78": [6.12, 5.7, 8.39], "O79": [7.99, 1.48, 6.75], "O80": [5.44, 9.36, 6.83], "O81": [8.77, 7.02, 5.28], "O82": [7.54, 7.78, 7.85], "O83": [10.33, 10.18, 1.06], "O84": [6.92, 9.84, 1.54], "O85": [10.72, 8.76, 4.64], "O86": [3.07, 1.92, 9.27], "O87": [7.95, 4.03, 8.35], "O88": [1.12, 0.15, 8.35], "O89": [0.06, 7.61, 2.02], "O90": [4.17, 0.23, 1.01], "Si91": [2.61, 0.43, 8.86], "Si92": [5.66, 4.38, 5.75], "Si93": [6.31, 4.06, 8.46], "Si94": [2.3, 2.42, 5.38], "Si95": [6.02, 4.16, 11.29], "Si96": [0.38, 0.22, 2.14], "Si97": [9.03, 0.92, 5.64], "Si98": [1.39, 4.95, 10.96], "Si99": [10.34, 7.39, 5.42], "Si100": [8.78, 5.3, 10.76], "Si101": [3.14, 4.48, 7.02], "Si102": [9.96, 2.28, 3.25], "Si103": [7.15, 10.2, -0.09], "Si104": [4.07, 10.05, -0.21], "Si105": [6.72, 8.21, 1.81], "Si106": [4.5, 8.25, 3.76], "Si107": [7.47, 1.9, 1.4], "Si108": [3.61, 3.38, 9.73], "Si109": [6.37, 1.56, 6.84], "Zn110": [10.72, 0.36, 7.96]}}, "gap_in_hse06_ev": 4.3, "gap_in_r2scan_ev": 3.34, "levels": [{"charges": "0/−1", "above_valence_edge_in_hse06_ev": 1.52, "below_conduction_edge_in_hse06_ev": 2.78, "above_valence_edge_in_r2scan_ev": 0.67, "notes_on_hse06": ["Here the spin changes on the atoms beside the Zn, and hardly on the Zn itself."]}, {"charges": "−1/−2", "above_valence_edge_in_hse06_ev": 1.88, "below_conduction_edge_in_hse06_ev": 2.42, "above_valence_edge_in_r2scan_ev": 1.28, "notes_on_hse06": ["Here the spin changes on the atoms beside the Zn, and hardly on the Zn itself."]}], "vertical_levels": [{"from_charge": "−1", "to_charge": "−2", "above_valence_edge_in_hse06_ev": 3.3, "below_conduction_edge_in_hse06_ev": 1.0}, {"from_charge": "−2", "to_charge": "−1", "above_valence_edge_in_hse06_ev": 0.59, "below_conduction_edge_in_hse06_ev": 3.71}], "states_in_hse06": [{"charge": "0", "unpaired_electrons": 0, "carriers": "on or beside the defect", "lowest_of_the_charges_tried_at_fermi_levels": "below 1.52 eV", "formation_energy_in_r2scan_ev": 7.15, "bonds_of_the_added_Zn": "O at 1.83, O at 1.87, N at 1.98, O at 2.05 Å", "new_bonds_between_anions": ["N23–O62 at 1.42 Å"], "other_minima": [{"uncorrected_energy_over_this_in_hse06_ev": 0.23, "unpaired_electrons": 0}, {"uncorrected_energy_over_this_in_hse06_ev": 0.33, "unpaired_electrons": 2, "carriers": "some trapped elsewhere in the film"}], "unpaired_electrons_tried_in_either_method": [0, 2], "starts": {"HSE06": 4, "r²SCAN": 15}, "largest_force_ev_per_angstrom": 0.039, "relaxed_positions_of_atoms_that_moved_over_0.15_angstrom": {"Hf1": [9.85, 8.32, 0.53], "Hf13": [9.39, 8.55, 8.52], "Hf17": [9.88, 3.52, 8.93], "N23": [10.24, 0.02, 6.39], "N29": [8.12, 8.92, 10.67], "O47": [10.25, 1.73, 9.08], "O62": [9.54, 9.98, 7.25], "O64": [2.06, 3.55, 4.38], "O67": [8.87, 6.37, 9.38], "O72": [10.91, 8.29, 10.23], "O74": [0.75, 2.29, 6.05], "O88": [1.18, 0.07, 8.56], "Zn110": [11.24, 1.15, 7.66]}}, {"charge": "−1", "unpaired_electrons": 1, "carriers": "on or beside the defect", "lowest_of_the_charges_tried_at_fermi_levels": "above 1.52 eV and below 1.88 eV", "formation_energy_in_r2scan_ev": 7.82, "correction_included_in_hse06_ev": 0.14, "bonds_of_the_added_Zn": "O at 1.84, O at 1.89, O at 1.93, N at 1.98 Å", "atoms_with_most_spin": [{"atom": "N23", "spin": 0.83, "from_the_added_atom_angstrom": 2.0, "bonds": "Si at 1.71, Zn at 1.98, Hf at 2.11 Å"}], "unpaired_electrons_tried_in_either_method": [1], "starts": {"HSE06": 3, "r²SCAN": 12}, "largest_force_ev_per_angstrom": 0.019, "relaxed_positions_of_atoms_that_moved_over_0.15_angstrom": {"N21": [3.19, 10.14, 9.92], "N23": [10.39, 0.31, 6.16], "O47": [10.87, 2.0, 8.86], "O51": [9.23, 2.31, 4.64], "O62": [8.97, 10.19, 8.5], "O74": [0.71, 2.31, 5.76], "O88": [1.14, -0.25, 8.84], "O90": [4.31, 0.19, 1.06], "Zn110": [10.66, 0.33, 8.11]}}, {"charge": "−2", "unpaired_electrons": 0, "lowest_of_the_charges_tried_at_fermi_levels": "above 1.88 eV", "formation_energy_in_r2scan_ev": 9.1, "correction_included_in_hse06_ev": 0.54, "bonds_of_the_added_Zn": "O at 1.86, N at 1.92, O at 1.93, O at 1.96 Å", "unpaired_electrons_tried_in_either_method": [0], "starts": {"HSE06": 2, "r²SCAN": 8}, "largest_force_ev_per_angstrom": 0.033, "relaxed_positions_of_atoms_that_moved_over_0.15_angstrom": {"N21": [3.2, 10.16, 9.95], "N23": [10.43, 0.21, 6.16], "N31": [0.38, 5.09, 9.59], "O47": [10.85, 1.98, 8.95], "O62": [9.01, 10.25, 8.61], "O67": [8.82, 6.31, 9.44], "O88": [1.13, -0.25, 8.93], "O90": [4.29, 0.17, 1.1], "Si91": [2.58, 0.34, 9.01], "Si104": [4.21, 10.01, -0.13]}}]}